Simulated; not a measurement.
{"title": "Selective deposition: the packing of a layer of Et₂S₂ [diethyl disulfide] on bare Ru(0001)", "series": [{"series": "Selective deposition: a layer of Et₂S₂ [diethyl disulfide] on each surface", "what_changes": "the surface"}, {"series": "Selective deposition: a layer of each inhibitor on bare Ru(0001)", "what_changes": "the inhibitor"}], "layer": "a layer of C₂H₅S from Et₂S₂, held by S–Ru bonds", "equation": "Et₂S₂ → 2 C₂H₅S*", "notation": "A star marks what is bound to the surface. Each molecule leaves two like fragments, and the spacings and charges are those of one.", "method": {"slab": "The slab was cut from the bulk crystal, with 4 atomic layers. The lowest 2 are held at the bulk's places. Its pattern was then repeated in a wider cell. For this record DFT relaxed all but the 50 held atoms of the slab's 100 (Ru₁₀₀), in a periodic cell of 13.49 by 13.49 Å at 120° (1.57 nm²) that is 25 Å high.", "dft": "Plane-wave PAW DFT, with a cutoff of 510 eV (around which the plane waves fade out), a 2×2 mesh of k-points shifted from Γ by 0.5 and 0.5 of a step, Gaussian smearing of 0.2 eV and a dipole correction. Each gas is one molecule in a box, at the same cutoff. Structures were converged on r²SCAN+rVV10's own forces, nearly always to 0.04 eV/Å, and to 0.1 unless a doubt says otherwise, by our optimiser, in which a learned potential only chooses the next point. Each energy is then a single point with a search for lower electronic states, magnetic ones included. The values in optB88-vdW, rev-vdW-DF2 and RPBE are such single points on r²SCAN+rVV10's structures, and not those methods' own minima or saddles. RPBE has no dispersion term, so can put a state that dispersion binds, as it does a large adsorbed molecule, far too high.", "form": "Its form is the product of a first reaction on the clean face: scission of its S–S bond.", "search": "Molecules were added one at a time, from 501 starts in all, which the potential PET-MAD (PET-MAD-S 1.6, learned from r²SCAN without spin), with D3(BJ) added, relaxed and ranked. The molecules could change their sites, and evenly spaced starts were tried too. The best were also annealed from 450 K with a second learned potential. At each listed coverage DFT took a few steps from the best few of each search, and relaxed the lowest. A lower packing may exist.", "lower_forms": "In r²SCAN+rVV10, the search for a precursor's reactions on this layer found the layer with a hole 0.11 eV lower. In r²SCAN+rVV10, the search for another inhibitor's layer, of the same fragments, found the cell with 1 molecule 0.03 eV lower and the cell with 5 molecules 0.35 eV lower. DFT relaxed each such form, in which molecules or protons have moved. The energies below are the lowest forms', but the structures, their other properties and the run times are the first search's. RPBE wasn't run on all those forms, so some energies lack it."}, "known_errors": ["This method's transition states missed our check against measurements: r²SCAN+rVV10 put 18 of 19, mostly of small molecules on silicon and metals, lower against the gas than experiments do, and was off by 0.38 eV on average (76% of their mean size, or 3.7 decades in a rate at 250 °C), and rev-vdW-DF2 by 0.30 eV (59%). A second check judged r²SCAN+rVV10's mean errors by pass marks that we fixed beforehand. Its measurements are mostly of small molecules, and its desorptions mostly of weakly bound ones, near 200 K. The 55 free-energy barriers to desorption from metals were 22% off, mostly too high, which passes, but is no better than guessing one value for all (rev-vdW-DF2 was 30% off, mostly too low, and misses). Without Au and Ag r²SCAN+rVV10's error is 32%, which would miss. The 31 on bare oxides and graphite were 18% off, which passes (rev-vdW-DF2 was 29% off, and misses). The 20 prefactors of desorption were 1.5 decades off, mostly too high, which only just passes, but is no better than guessing one value for all. The 16 free-energy barriers to a first reaction on metals were 26% off, mostly too low, which misses (rev-vdW-DF2 was 26% off, mostly too low, and misses). The 14 free-energy barriers to a layer's decomposition on metals were 51% off, mostly too high, which misses, and is no better than guessing one value for all (rev-vdW-DF2 was 50% off, and misses). The worst was four times too high, in a perfect layer that left its fragments no free site, and 3 more layers gave no value. The 10 chances that a precursor reacts at a collision were 4.2 decades off, too high in 8, which misses, and is no better than guessing one value for all (rev-vdW-DF2 was 4.0 decades off, too high in 8, and misses). About half of those references are our estimates from the dose that saturates a face, whereas the calculation is for its best site. The 12 chances that H₂ or CH₄ reacts at a collision with a metal were 1.6 decades off, too high in 12, which passes (rev-vdW-DF2 was 1.0 decades off, too high in 10, and passes). The 43 full layers' densities were 27% off, which misses. On metals the outcome was right for 42 of 43 molecules that react on heating, and 18 of 27 that leave whole, which misses. Another 5 of its slowest cases hadn't ended. No rate was checked for a precursor of Mo, Ru or Hf, on a native oxide, or for any precursor on a layer.", "Of 30 random early layers that were searched again, twice as hard and from another seed, 28 (nine on conductors) were compared in r²SCAN+rVV10, as the other two had since been given another form. The full layer's count changed in 10 (36%), by one molecule in seven and by two in three, so its density is rough. At the same coverage the mean energy of adding moved by 0.05 eV on average (4% of its mean size), either way. The first molecule's moved by over 0.1 eV in five, and by 0.69 eV (32%) at most.", "Every molecule takes one form, that of the first on the clean face, and counts only if it lies about as close to the face as that. Later reactions, such as further bonds to the face or cross-links, are left out, as are the barriers to adding each molecule. The cell holds a whole number of molecules, so the density comes in steps of 0.63 per nm². A real layer has disorder and gaps that so small a cell can't show.", "Energies are electronic ones, extrapolated to no smearing, with no zero-point, thermal or entropy terms and no spin–orbit coupling. They hold for this slab and coverage, and the slab's size wasn't varied for this case.", "These are calculated steps on ideal slabs, and no forecast of whether or where a film grows, even where the methods agree. A rule that we built on such steps called 22 of 50 published cases of selective deposition rightly (44%), where always saying “no selectivity” gets 25."], "coverages": {"about": "An energy of adding is the equation's, for each molecule that was added since the row before, and is negative where that is favourable. Heights are those of each molecule's top atom above the clean face's four highest heavy atoms. The hidden share and the widest opening (a circle's diameter) are of the molecules' van der Waals spheres, seen from straight above. The spacing is the mean distance to the nearest molecule's foot. Charges are Bader's, for each molecule's largest fragment. All but the energies are r²SCAN+rVV10's.", "in_order": [{"molecules": 0, "per_nm2": 0.0, "dipole_e_Å": 0.04, "work_function_eV": 5.14}, {"molecules": 1, "per_nm2": 0.6, "energy_of_adding_eV": {"r²SCAN+rVV10": -5.54, "rev-vdW-DF2": -4.97, "optB88-vdW": -4.79, "RPBE": -3.45}, "bonds_to_the_face": {"S–Ru": {"for_each_molecule": 6.0, "mean_Å": 2.29}}, "heights_Å": [4.9], "spacing_Å": 5.4, "hidden_share": 0.24, "widest_opening_Å": 8.4, "charge_e": -0.27, "dipole_e_Å": 0.99, "work_function_eV": 4.04}, {"molecules": 2, "per_nm2": 1.3, "bonds_to_the_face": {"S–Ru": {"for_each_molecule": 6.0, "mean_Å": 2.3}}, "heights_Å": [4.8, 4.8], "spacing_Å": 4.9, "hidden_share": 0.49, "widest_opening_Å": 4.6, "charge_e": -0.32, "dipole_e_Å": 1.6, "work_function_eV": 3.33}, {"molecules": 3, "per_nm2": 1.9, "bonds_to_the_face": {"S–Ru": {"for_each_molecule": 6.0, "mean_Å": 2.3}}, "heights_Å": [4.7, 4.8, 5.0], "spacing_Å": 4.7, "hidden_share": 0.73, "widest_opening_Å": 3.6, "charge_e": -0.35, "dipole_e_Å": 1.97, "work_function_eV": 2.88}, {"molecules": 4, "per_nm2": 2.5, "is": "the full layer", "bonds_to_the_face": {"S–Ru": {"for_each_molecule": 6.0, "mean_Å": 2.35}}, "heights_Å": [4.8, 5.0, 5.1, 5.2], "spacing_Å": 4.1, "hidden_share": 0.94, "widest_opening_Å": 1.0, "charge_e": -0.36, "dipole_e_Å": 2.05, "work_function_eV": 2.77}, {"molecules": 5, "per_nm2": 3.2, "is": "one more than the full layer", "bonds_to_the_face": {"S–Ru": {"for_each_molecule": 5.6, "mean_Å": 2.37}}, "heights_Å": [5.0, 5.5, 5.5, 5.5, 5.6], "spacing_Å": 3.4, "hidden_share": 0.97, "widest_opening_Å": 1.2, "charge_e": -0.34, "dipole_e_Å": 2.05, "work_function_eV": 2.76}]}, "full_layer": {"criterion": "By our own criterion the layer is full once further molecules would each gain over 2.3 eV less than the first, on average. That includes 0.3 eV, as its first molecule lies deeper than in the separate calculation on the clean face. The rest is, roughly and within bounds of our own, how much more weakly a molecule could bind and still be taken up and stay at 200 °C.", "molecules": 4, "per_nm2": 2.5, "count_by_each_method_among_the_listed_coverages": {"r²SCAN+rVV10": 4, "rev-vdW-DF2": 4, "optB88-vdW": 4, "RPBE": 3}}, "values": [{"quantity": "the energy of adding the first molecule", "eV": {"r²SCAN+rVV10": -5.54, "rev-vdW-DF2": -4.97, "optB88-vdW": -4.79, "RPBE": -3.45}, "agreement": "The slab's 3 methods with dispersion agree on the sign, and span 0.75 eV, or 14% of r²SCAN+rVV10's value. RPBE, without dispersion, has the same sign as r²SCAN+rVV10."}, {"quantity": "the mean energy of adding a molecule, up to the full layer", "eV": {"r²SCAN+rVV10": -4.99, "rev-vdW-DF2": -4.46, "optB88-vdW": -4.36, "RPBE": -2.49}, "agreement": "The slab's 3 methods with dispersion agree on the sign, and span 0.63 eV, or 13% of r²SCAN+rVV10's value. RPBE, without dispersion, has the same sign as r²SCAN+rVV10."}], "notes": ["On a 3×3 mesh of k-points, r²SCAN+rVV10 moves the first molecule's energy by +0.06 eV (1%).", "On a 3×3 mesh of k-points, r²SCAN+rVV10 moves the full layer's mean energy by +0.03 eV (1%)."], "structure": {"about": "The full layer as r²SCAN+rVV10 relaxed it, in Å, without the hydrogens on carbon. The vacuum lies along +z.", "cell_in_the_plane": [[13.49, 0.0], [-6.74, 11.68]], "molecules": ["C 4.62 6.44 15.84; C 4.03 7.83 15.78; S 4.10 8.49 14.05; S -5.42 9.33 14.07; C -5.99 9.47 15.83; C -6.88 10.68 16.03", "C 8.26 4.50 16.24; C 7.06 3.70 15.83; S 6.76 3.87 14.01; S 1.01 6.69 14.33; C 0.16 5.60 15.57; C 1.19 4.70 16.21", "C -2.25 8.31 15.95; C -3.03 7.02 15.75; S -2.77 6.32 14.05; S 10.77 1.54 14.01; C 10.73 1.54 15.85; C 11.80 2.46 16.40", "C 4.10 2.08 16.29; C 2.86 1.36 15.83; S 2.67 1.54 14.01; S 6.75 -0.76 14.01; C 6.97 -0.66 15.85; C 8.06 -1.61 16.30"], "atoms_of_the_face_that_they_are_bonded_to": "Ru 12.17 0.77 12.33; Ru 9.44 0.78 12.31; Ru 6.74 0.77 12.31; Ru 4.03 0.79 12.31; Ru 1.32 0.78 12.32; Ru 10.79 3.11 12.33; Ru 8.09 3.12 12.30; Ru 5.39 3.11 12.32; Ru 2.71 3.16 12.35; Ru 9.44 5.46 12.30; Ru 6.74 5.47 12.33; Ru 1.36 5.46 12.35; Ru -1.35 5.43 12.33; Ru 8.06 7.79 12.31; Ru 5.41 7.76 12.32; Ru 2.73 7.79 12.30; Ru 0.03 7.73 12.35; Ru -2.68 7.79 12.29; Ru 6.78 10.13 12.30; Ru 4.05 10.12 12.32; Ru 1.35 10.13 12.31; Ru -1.37 10.11 12.33; Ru -4.03 10.10 12.31"}, "run_times": ["search for a layer's packing with the learned potential PET-MAD and D3(BJ), 6 runs (116 to 196 atoms): 469 to 1,046 s each on 32 vCPUs (AMD EPYC).", "r²SCAN+rVV10 relaxation, with the learned potential PET-MAD choosing the steps, 3 runs (100 to 148 atoms): 84 to 844 s each on 16 vCPUs (AMD EPYC, Intel Xeon).", "r²SCAN+rVV10 single point, with a search for lower electronic states, 8 runs (100 to 180 atoms): 981 to 4,101 s each on 16 vCPUs (AMD EPYC, Intel Xeon).", "anneals by molecular dynamics, and relaxations with a learned potential, and not DFT, 5 runs (116 to 180 atoms): 40 to 126 s each on one shared H100.", "r²SCAN+rVV10 start of a relaxation, with the learned potential PET-MAD choosing the steps, 25 runs (116 to 180 atoms): 172 to 1,155 s each on 16 vCPUs (AMD EPYC, Intel Xeon).", "r²SCAN+rVV10 relaxation of a molecule in the DFT code, with the learned potential PET-MAD choosing the steps (16 atoms): 74 s on 8 vCPUs (Intel Xeon).", "r²SCAN+rVV10 single point of a molecule in the DFT code, with a search for lower electronic states (16 atoms): 91 s on 8 vCPUs (Intel Xeon).", "search for a layer's weakest molecule with the learned potential PET-MAD and D3(BJ) (164 atoms): 55 s on 16 vCPUs (Intel Xeon).", "rev-vdW-DF2 single point, with a search for lower electronic states, 7 runs (100 to 180 atoms): 384 to 2,116 s each on 16 vCPUs (AMD EPYC, Intel Xeon).", "optB88-vdW single point, with a search for lower electronic states, 7 runs (100 to 180 atoms): 555 to 714 s each on 16 vCPUs (AMD EPYC).", "RPBE single point, with a search for lower electronic states, 7 runs (100 to 180 atoms): 387 to 1,076 s each on 16 vCPUs (AMD EPYC, Intel Xeon).", "rev-vdW-DF2 single point of a molecule in the DFT code, with a search for lower electronic states (16 atoms): 29 s on 8 vCPUs (AMD EPYC).", "optB88-vdW single point of a molecule in the DFT code, with a search for lower electronic states (16 atoms): 31 s on 8 vCPUs (AMD EPYC).", "RPBE single point of a molecule in the DFT code, with a search for lower electronic states (16 atoms): 14 s on 8 vCPUs (AMD EPYC).", "r²SCAN+rVV10 single point, with a search for lower electronic states, 3 runs (100 to 164 atoms): 806 to 2,392 s each on 32 vCPUs (AMD EPYC, Intel Xeon)."]}